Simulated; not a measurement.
{"formula": "BiGaTeO6", "space_group": "P-31c", "property": "large polarons", "method": {"name": "r²SCAN, by Fröhlich's model and Feynman's solution of it, from the band masses, the Born charges and the vibrations at Γ", "program": "dft", "known_error": "In our tests on six simple semiconductors and halides, the electrons' coupling lay within 20% of the value that follows from measurements in five (listed by Devreese, arXiv:cond-mat/0004497) and was half of it in CuCl (whose measured phonon we took from memory), and holes, edges of d or f bands and compounds of Pb, Bi or Po weren't tested."}, "notes": ["Spin–orbit coupling is left out. Where an edge is made of the levels of Bi or Te, other than s levels, it can change that carrier's mass severalfold, and the other values change with the mass.", "Masses are in electron masses, at the polar phonons' energy from each band edge, and α is the Fröhlich coupling. The model leaves out short-range forces, which can trap a carrier whatever its α.", "Here k is in the reciprocal vectors of the cell that is given.", "The remaining notes are on the crystal's structure and ground state.", "With spin–orbit coupling a gap in r²SCAN is usually too narrow, so it needn't be nearer the real one than the gap without."], "structure": {"cell": {"a": 5.164, "c": 10.015}, "sites": [["Bi", "2b", 0, 0, 0], ["Ga", "2c", "1/3", "2/3", 0.25], ["Te", "2d", "2/3", "1/3", 0.25], ["O", "12i", 0.0075, 0.3743, 0.6427]], "relaxed_in": "r²SCAN", "starting_structure": "a calculated one from the Alexandria database"}, "values": {"electron_frohlich_coupling": 1.98, "electron_polaron_binding_meV": 113, "electron_polaron_mass_m_e": 0.7, "hole_frohlich_coupling": 2.3, "hole_polaron_binding_meV": 132, "hole_polaron_mass_m_e": 1.0, "mean_longitudinal_polar_phonon_meV": 56}, "ground_state": {"method": "r²SCAN", "program": "dft", "energy_above_hull_meV_per_atom": 0, "magnetic_order": "none"}, "notes_on_the_results": {"notes": ["ε∞ is 4.66 and ε₀ is 24.4, and 1/ε∞ − 1/ε₀, as a mean over directions, is 0.173. The longitudinal polar modes that screen most lie between 18 and 89 meV. One mean stands for them only roughly.", "Electrons, at Γ: the conductivity mass is 0.48, and α uses ⟨√m⟩² = 0.48. Summed over the polar modes, α is 1.98, and with a mean phonon of 56 meV the length √(ħ/2mω) is 11.9 Å. The polaron is bound by 113 meV, and its mass is 0.70.", "Holes, at a point near k = (0.33, 0.33, 0.34): the conductivity mass is 0.64, and α uses ⟨√m⟩² = 0.65. Summed over the polar modes, α is 2.30, and with a mean phonon of 56 meV the length √(ħ/2mω) is 10.2 Å. The polaron is bound by 132 meV, and its mass is 1.0.", "The remaining notes are on the crystal's structure and ground state.", "Without spin–orbit coupling, a wide gap in r²SCAN of an oxide of Bi is typically within about 10% of the measured edge of absorption."]}, "run_times": {"this_property": ["r²SCAN DFPT Γ-point phonons, permittivity and Born charges with their ground state (18 atoms, 48 k-points, further k-points of its own for the field's response): 68 s on 16 vCPUs (Intel Xeon).", "r²SCAN single point with band energies, 2 runs (18 atoms, 48 k-points): 10 s (bands at 56 k-points) and 18 s (bands at 197 k-points) on 16 vCPUs (Intel Xeon).", "Together these used 26 vCPU-minutes."]}}